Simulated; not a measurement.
{"series": "A molecule breaks one of a surface atom's bonds (the etchant: H₂; the proton's relay: none; the atom's end groups: F₂; the atom's bonds to the solid: 2; the earlier steps: 1 × HF; the kind of bond: one to the solid)", "what_changes": "the surface and its site", "about": "These values are gathered from the members' own records, and the series may have further members that aren't given here. A pair of members is compared in the methods that have both. The methods disagree on it if two put it in opposite orders, each by more than any stated margin, and it's otherwise too close to tell if one is within that margin. Signs are counted likewise. A percentage is null where the mean size is within the margin. Agreement between methods doesn't show that they're right.", "quantities": [{"quantity": "the barrier from the lowest earlier minimum on the surface to the saddle, in eV", "methods_and_checks": ["Plane-wave PAW DFT on slabs in VASP 6.6.1, with no zero-point terms. A learned potential proposed the structures, r²SCAN+rVV10 converged them, and any other method is a single point on those. Where 17 saddles from the same search were set against experiments, mostly for small molecules on silicon and metals, r²SCAN+rVV10's energy from the gas was off by 0.38 eV on average (70% of their mean size), and too low in 16. Against seven measured activation energies of eliminations from silanes, halodisilanes and germanes in the gas, r²SCAN+rVV10 with zero-point terms was off by 0.18 eV on average (8%), and missed our mark on the changes between like reactions (0.28 eV off, or about 100% of their mean size). On those molecules ωB97M-V (7%) and CCSD(T) (5%) met our marks. The highest step of one atom's removal didn't predict the measured activation energies of eight whole etches of Si and SiO₂, and missed our mark. Three of those, all by halogens or their atoms, had a stage for which no path to a stable product was found, and the other five were off by 0.8 eV on average (about 80%). These checks, and any counts of repeated searches, are from calculations in our DFT code, another code. The quickest 26 of 28 steps that were searched afresh in both codes had the same sort of outcome, though in one a search found only a part of the path. Their r²SCAN+rVV10 barriers and other energies differed by a mean 0.018 eV (under 2%), and by at most 0.05 eV but for two reaction energies (0.13 and 0.28 eV), whose searches probably found different products. The other 2 weren't compared. RPBE has no dispersion term, so can put a state that dispersion binds, as it does a large adsorbed molecule, far too high. The methods' agreement is therefore also counted without it. A value “on a cluster” is a hybrid's on the slab, corrected to the named method on a cluster that is cut from it, and so isn't independent of that hybrid's."], "members": [{"member": "amorphous SiO₂ with 4.1 OH per nm²; site 1; (*O)₂SiF₂; bond to *O (a back bond)", "note": "Its own record lists a doubt.", "r²SCAN+rVV10": 2.33, "CCSD(T) on a cluster": 2.63, "HSE06-D3(BJ)": 2.35, "rev-vdW-DF2": 2.27, "RPBE": 2.48, "ωB97M-V on a cluster": 2.49}, {"member": "α-cristobalite SiO₂(101) with 4.9 single silanols per nm²; site 1; (*O)₂SiF₂; bond to *O (a back bond)", "r²SCAN+rVV10": 2.29, "CCSD(T) on a cluster": 2.6, "HSE06-D3(BJ)": 2.31, "rev-vdW-DF2": 2.27, "RPBE": 2.47, "ωB97M-V on a cluster": 2.43}], "agreement": {"margin": 0.03, "all methods but CCSD(T) on a cluster and RPBE and ωB97M-V on a cluster": {"on_each_member's_sign": {"agree": 2, "disagree": 0}, "on_each_pair's_order": {"agree": 0, "disagree": 0, "too_close_to_tell": 1}}, "all methods": {"on_each_member's_sign": {"agree": 2, "disagree": 0}, "on_each_pair's_order": {"agree": 0, "disagree": 0, "too_close_to_tell": 1}}, "HSE06-D3(BJ) against r²SCAN+rVV10": {"on_each_member's_sign": {"agree": 2, "disagree": 0}, "on_each_pair's_order": {"agree": 1, "disagree": 0}, "mean_difference": 0.02, "mean_absolute_difference_as_percent_of_the_mean_size": 0.9, "mean_absolute_difference_in_changes_between_members_as_percent_of_their_mean_size": 0.0}, "rev-vdW-DF2 against r²SCAN+rVV10": {"on_each_member's_sign": {"agree": 2, "disagree": 0}, "on_each_pair's_order": {"agree": 0, "disagree": 0, "too_close_to_tell": 1}, "mean_difference": -0.04, "mean_absolute_difference_as_percent_of_the_mean_size": 1.7, "mean_absolute_difference_in_changes_between_members_as_percent_of_their_mean_size": 100.0}, "CCSD(T) on a cluster against r²SCAN+rVV10": {"on_each_member's_sign": {"agree": 2, "disagree": 0}, "on_each_pair's_order": {"agree": 0, "disagree": 0, "too_close_to_tell": 1}, "mean_difference": 0.305, "mean_absolute_difference_as_percent_of_the_mean_size": 13.2, "mean_absolute_difference_in_changes_between_members_as_percent_of_their_mean_size": 25.0}, "RPBE against r²SCAN+rVV10": {"on_each_member's_sign": {"agree": 2, "disagree": 0}, "on_each_pair's_order": {"agree": 0, "disagree": 0, "too_close_to_tell": 1}, "mean_difference": 0.165, "mean_absolute_difference_as_percent_of_the_mean_size": 7.1, "mean_absolute_difference_in_changes_between_members_as_percent_of_their_mean_size": 75.0}, "ωB97M-V on a cluster against r²SCAN+rVV10": {"on_each_member's_sign": {"agree": 2, "disagree": 0}, "on_each_pair's_order": {"agree": 1, "disagree": 0}, "mean_difference": 0.15, "mean_absolute_difference_as_percent_of_the_mean_size": 6.5, "mean_absolute_difference_in_changes_between_members_as_percent_of_their_mean_size": 50.0}}}, {"quantity": "the largest rise on the whole way from the reactants to the products, any desorption included, in eV", "methods_and_checks": ["Plane-wave PAW DFT on slabs in VASP 6.6.1, with no zero-point terms. A learned potential proposed the structures, r²SCAN+rVV10 converged them, and any other method is a single point on those. Where 17 saddles from the same search were set against experiments, mostly for small molecules on silicon and metals, r²SCAN+rVV10's energy from the gas was off by 0.38 eV on average (70% of their mean size), and too low in 16. Against seven measured activation energies of eliminations from silanes, halodisilanes and germanes in the gas, r²SCAN+rVV10 with zero-point terms was off by 0.18 eV on average (8%), and missed our mark on the changes between like reactions (0.28 eV off, or about 100% of their mean size). On those molecules ωB97M-V (7%) and CCSD(T) (5%) met our marks. The highest step of one atom's removal didn't predict the measured activation energies of eight whole etches of Si and SiO₂, and missed our mark. Three of those, all by halogens or their atoms, had a stage for which no path to a stable product was found, and the other five were off by 0.8 eV on average (about 80%). These checks, and any counts of repeated searches, are from calculations in our DFT code, another code. The quickest 26 of 28 steps that were searched afresh in both codes had the same sort of outcome, though in one a search found only a part of the path. Their r²SCAN+rVV10 barriers and other energies differed by a mean 0.018 eV (under 2%), and by at most 0.05 eV but for two reaction energies (0.13 and 0.28 eV), whose searches probably found different products. The other 2 weren't compared. RPBE has no dispersion term, so can put a state that dispersion binds, as it does a large adsorbed molecule, far too high. The methods' agreement is therefore also counted without it. A value “on a cluster” is a hybrid's on the slab, corrected to the named method on a cluster that is cut from it, and so isn't independent of that hybrid's."], "members": [{"member": "amorphous SiO₂ with 4.1 OH per nm²; site 1; (*O)₂SiF₂; bond to *O (a back bond)", "note": "Its own record lists a doubt.", "r²SCAN+rVV10": 2.33, "CCSD(T) on a cluster": 2.63, "HSE06-D3(BJ)": 2.35, "rev-vdW-DF2": 2.27, "RPBE": 2.48, "ωB97M-V on a cluster": 2.49}, {"member": "α-cristobalite SiO₂(101) with 4.9 single silanols per nm²; site 1; (*O)₂SiF₂; bond to *O (a back bond)", "r²SCAN+rVV10": 2.29, "CCSD(T) on a cluster": 2.6, "HSE06-D3(BJ)": 2.31, "rev-vdW-DF2": 2.27, "RPBE": 2.47, "ωB97M-V on a cluster": 2.43}], "agreement": {"margin": 0.03, "all methods but CCSD(T) on a cluster and RPBE and ωB97M-V on a cluster": {"on_each_member's_sign": {"agree": 2, "disagree": 0}, "on_each_pair's_order": {"agree": 0, "disagree": 0, "too_close_to_tell": 1}}, "all methods": {"on_each_member's_sign": {"agree": 2, "disagree": 0}, "on_each_pair's_order": {"agree": 0, "disagree": 0, "too_close_to_tell": 1}}, "HSE06-D3(BJ) against r²SCAN+rVV10": {"on_each_member's_sign": {"agree": 2, "disagree": 0}, "on_each_pair's_order": {"agree": 1, "disagree": 0}, "mean_difference": 0.02, "mean_absolute_difference_as_percent_of_the_mean_size": 0.9, "mean_absolute_difference_in_changes_between_members_as_percent_of_their_mean_size": 0.0}, "rev-vdW-DF2 against r²SCAN+rVV10": {"on_each_member's_sign": {"agree": 2, "disagree": 0}, "on_each_pair's_order": {"agree": 0, "disagree": 0, "too_close_to_tell": 1}, "mean_difference": -0.04, "mean_absolute_difference_as_percent_of_the_mean_size": 1.7, "mean_absolute_difference_in_changes_between_members_as_percent_of_their_mean_size": 100.0}, "CCSD(T) on a cluster against r²SCAN+rVV10": {"on_each_member's_sign": {"agree": 2, "disagree": 0}, "on_each_pair's_order": {"agree": 0, "disagree": 0, "too_close_to_tell": 1}, "mean_difference": 0.305, "mean_absolute_difference_as_percent_of_the_mean_size": 13.2, "mean_absolute_difference_in_changes_between_members_as_percent_of_their_mean_size": 25.0}, "RPBE against r²SCAN+rVV10": {"on_each_member's_sign": {"agree": 2, "disagree": 0}, "on_each_pair's_order": {"agree": 0, "disagree": 0, "too_close_to_tell": 1}, "mean_difference": 0.165, "mean_absolute_difference_as_percent_of_the_mean_size": 7.1, "mean_absolute_difference_in_changes_between_members_as_percent_of_their_mean_size": 75.0}, "ωB97M-V on a cluster against r²SCAN+rVV10": {"on_each_member's_sign": {"agree": 2, "disagree": 0}, "on_each_pair's_order": {"agree": 1, "disagree": 0}, "mean_difference": 0.15, "mean_absolute_difference_as_percent_of_the_mean_size": 6.5, "mean_absolute_difference_in_changes_between_members_as_percent_of_their_mean_size": 50.0}}}, {"quantity": "the saddle's energy from the gas, in eV", "methods_and_checks": ["Plane-wave PAW DFT on slabs in VASP 6.6.1, with no zero-point terms. A learned potential proposed the structures, r²SCAN+rVV10 converged them, and any other method is a single point on those. Where 17 saddles from the same search were set against experiments, mostly for small molecules on silicon and metals, r²SCAN+rVV10's energy from the gas was off by 0.38 eV on average (70% of their mean size), and too low in 16. Against seven measured activation energies of eliminations from silanes, halodisilanes and germanes in the gas, r²SCAN+rVV10 with zero-point terms was off by 0.18 eV on average (8%), and missed our mark on the changes between like reactions (0.28 eV off, or about 100% of their mean size). On those molecules ωB97M-V (7%) and CCSD(T) (5%) met our marks. The highest step of one atom's removal didn't predict the measured activation energies of eight whole etches of Si and SiO₂, and missed our mark. Three of those, all by halogens or their atoms, had a stage for which no path to a stable product was found, and the other five were off by 0.8 eV on average (about 80%). These checks, and any counts of repeated searches, are from calculations in our DFT code, another code. The quickest 26 of 28 steps that were searched afresh in both codes had the same sort of outcome, though in one a search found only a part of the path. Their r²SCAN+rVV10 barriers and other energies differed by a mean 0.018 eV (under 2%), and by at most 0.05 eV but for two reaction energies (0.13 and 0.28 eV), whose searches probably found different products. The other 2 weren't compared. RPBE has no dispersion term, so can put a state that dispersion binds, as it does a large adsorbed molecule, far too high. The methods' agreement is therefore also counted without it. A value “on a cluster” is a hybrid's on the slab, corrected to the named method on a cluster that is cut from it, and so isn't independent of that hybrid's."], "members": [{"member": "amorphous SiO₂ with 4.1 OH per nm²; site 1; (*O)₂SiF₂; bond to *O (a back bond)", "note": "Its own record lists a doubt.", "r²SCAN+rVV10": 2.3, "CCSD(T) on a cluster": 2.58, "HSE06-D3(BJ)": 2.29, "rev-vdW-DF2": 2.23, "RPBE": 2.49, "ωB97M-V on a cluster": 2.44}, {"member": "α-cristobalite SiO₂(101) with 4.9 single silanols per nm²; site 1; (*O)₂SiF₂; bond to *O (a back bond)", "r²SCAN+rVV10": 2.2, "CCSD(T) on a cluster": 2.5, "HSE06-D3(BJ)": 2.2, "rev-vdW-DF2": 2.17, "RPBE": 2.48, "ωB97M-V on a cluster": 2.33}], "agreement": {"margin": 0.03, "all methods but CCSD(T) on a cluster and RPBE and ωB97M-V on a cluster": {"on_each_member's_sign": {"agree": 2, "disagree": 0}, "on_each_pair's_order": {"agree": 1, "disagree": 0}}, "all methods": {"on_each_member's_sign": {"agree": 2, "disagree": 0}, "on_each_pair's_order": {"agree": 0, "disagree": 0, "too_close_to_tell": 1}}, "HSE06-D3(BJ) against r²SCAN+rVV10": {"on_each_member's_sign": {"agree": 2, "disagree": 0}, "on_each_pair's_order": {"agree": 1, "disagree": 0}, "mean_difference": -0.005, "mean_absolute_difference_as_percent_of_the_mean_size": 0.2, "mean_absolute_difference_in_changes_between_members_as_percent_of_their_mean_size": 10.0}, "rev-vdW-DF2 against r²SCAN+rVV10": {"on_each_member's_sign": {"agree": 2, "disagree": 0}, "on_each_pair's_order": {"agree": 1, "disagree": 0}, "mean_difference": -0.05, "mean_absolute_difference_as_percent_of_the_mean_size": 2.2, "mean_absolute_difference_in_changes_between_members_as_percent_of_their_mean_size": 40.0}, "CCSD(T) on a cluster against r²SCAN+rVV10": {"on_each_member's_sign": {"agree": 2, "disagree": 0}, "on_each_pair's_order": {"agree": 1, "disagree": 0}, "mean_difference": 0.29, "mean_absolute_difference_as_percent_of_the_mean_size": 12.9, "mean_absolute_difference_in_changes_between_members_as_percent_of_their_mean_size": 20.0}, "RPBE against r²SCAN+rVV10": {"on_each_member's_sign": {"agree": 2, "disagree": 0}, "on_each_pair's_order": {"agree": 0, "disagree": 0, "too_close_to_tell": 1}, "mean_difference": 0.235, "mean_absolute_difference_as_percent_of_the_mean_size": 10.4, "mean_absolute_difference_in_changes_between_members_as_percent_of_their_mean_size": 90.0}, "ωB97M-V on a cluster against r²SCAN+rVV10": {"on_each_member's_sign": {"agree": 2, "disagree": 0}, "on_each_pair's_order": {"agree": 1, "disagree": 0}, "mean_difference": 0.135, "mean_absolute_difference_as_percent_of_the_mean_size": 6.0, "mean_absolute_difference_in_changes_between_members_as_percent_of_their_mean_size": 10.0}}}, {"quantity": "the adsorption energy, in eV", "methods_and_checks": ["Plane-wave PAW DFT on slabs in VASP 6.6.1, with no zero-point terms. A learned potential proposed the structures, r²SCAN+rVV10 converged them, and any other method is a single point on those. Where 17 saddles from the same search were set against experiments, mostly for small molecules on silicon and metals, r²SCAN+rVV10's energy from the gas was off by 0.38 eV on average (70% of their mean size), and too low in 16. Against seven measured activation energies of eliminations from silanes, halodisilanes and germanes in the gas, r²SCAN+rVV10 with zero-point terms was off by 0.18 eV on average (8%), and missed our mark on the changes between like reactions (0.28 eV off, or about 100% of their mean size). On those molecules ωB97M-V (7%) and CCSD(T) (5%) met our marks. The highest step of one atom's removal didn't predict the measured activation energies of eight whole etches of Si and SiO₂, and missed our mark. Three of those, all by halogens or their atoms, had a stage for which no path to a stable product was found, and the other five were off by 0.8 eV on average (about 80%). These checks, and any counts of repeated searches, are from calculations in our DFT code, another code. The quickest 26 of 28 steps that were searched afresh in both codes had the same sort of outcome, though in one a search found only a part of the path. Their r²SCAN+rVV10 barriers and other energies differed by a mean 0.018 eV (under 2%), and by at most 0.05 eV but for two reaction energies (0.13 and 0.28 eV), whose searches probably found different products. The other 2 weren't compared. RPBE has no dispersion term, so can put a state that dispersion binds, as it does a large adsorbed molecule, far too high. The methods' agreement is therefore also counted without it. A value “on a cluster” is a hybrid's on the slab, corrected to the named method on a cluster that is cut from it, and so isn't independent of that hybrid's."], "members": [{"member": "amorphous SiO₂ with 4.1 OH per nm²; site 1; (*O)₂SiF₂; bond to *O (a back bond)", "note": "Its own record lists a doubt.", "r²SCAN+rVV10": -0.04, "CCSD(T) on a cluster": -0.05, "HSE06-D3(BJ)": -0.05, "rev-vdW-DF2": -0.04, "RPBE": 0.01, "ωB97M-V on a cluster": -0.05}, {"member": "α-cristobalite SiO₂(101) with 4.9 single silanols per nm²; site 1; (*O)₂SiF₂; bond to *O (a back bond)", "r²SCAN+rVV10": -0.09, "CCSD(T) on a cluster": -0.1, "HSE06-D3(BJ)": -0.11, "rev-vdW-DF2": -0.1, "RPBE": 0.01, "ωB97M-V on a cluster": -0.1}], "agreement": {"margin": 0.03, "all methods but CCSD(T) on a cluster and RPBE and ωB97M-V on a cluster": {"on_each_member's_sign": {"agree": 2, "disagree": 0}, "on_each_pair's_order": {"agree": 1, "disagree": 0}}, "all methods": {"on_each_member's_sign": {"agree": 0, "disagree": 0, "too_close_to_tell": 2}, "on_each_pair's_order": {"agree": 0, "disagree": 0, "too_close_to_tell": 1}}, "HSE06-D3(BJ) against r²SCAN+rVV10": {"on_each_member's_sign": {"agree": 2, "disagree": 0}, "on_each_pair's_order": {"agree": 1, "disagree": 0}, "mean_difference": -0.015, "mean_absolute_difference_as_percent_of_the_mean_size": 23.1, "mean_absolute_difference_in_changes_between_members_as_percent_of_their_mean_size": 20.0}, "rev-vdW-DF2 against r²SCAN+rVV10": {"on_each_member's_sign": {"agree": 2, "disagree": 0}, "on_each_pair's_order": {"agree": 1, "disagree": 0}, "mean_difference": -0.005, "mean_absolute_difference_as_percent_of_the_mean_size": 7.7, "mean_absolute_difference_in_changes_between_members_as_percent_of_their_mean_size": 20.0}, "CCSD(T) on a cluster against r²SCAN+rVV10": {"on_each_member's_sign": {"agree": 2, "disagree": 0}, "on_each_pair's_order": {"agree": 1, "disagree": 0}, "mean_difference": -0.01, "mean_absolute_difference_as_percent_of_the_mean_size": 15.4, "mean_absolute_difference_in_changes_between_members_as_percent_of_their_mean_size": 0.0}, "RPBE against r²SCAN+rVV10": {"on_each_member's_sign": {"agree": 0, "disagree": 0, "too_close_to_tell": 2}, "on_each_pair's_order": {"agree": 0, "disagree": 0, "too_close_to_tell": 1}, "mean_difference": 0.075, "mean_absolute_difference_as_percent_of_the_mean_size": 115.4, "mean_absolute_difference_in_changes_between_members_as_percent_of_their_mean_size": 100.0}, "ωB97M-V on a cluster against r²SCAN+rVV10": {"on_each_member's_sign": {"agree": 2, "disagree": 0}, "on_each_pair's_order": {"agree": 1, "disagree": 0}, "mean_difference": -0.01, "mean_absolute_difference_as_percent_of_the_mean_size": 15.4, "mean_absolute_difference_in_changes_between_members_as_percent_of_their_mean_size": 0.0}}}, {"quantity": "the reaction energy, in eV", "methods_and_checks": ["Plane-wave PAW DFT on slabs in VASP 6.6.1, with no zero-point terms. A learned potential proposed the structures, r²SCAN+rVV10 converged them, and any other method is a single point on those. Where 17 saddles from the same search were set against experiments, mostly for small molecules on silicon and metals, r²SCAN+rVV10's energy from the gas was off by 0.38 eV on average (70% of their mean size), and too low in 16. Against seven measured activation energies of eliminations from silanes, halodisilanes and germanes in the gas, r²SCAN+rVV10 with zero-point terms was off by 0.18 eV on average (8%), and missed our mark on the changes between like reactions (0.28 eV off, or about 100% of their mean size). On those molecules ωB97M-V (7%) and CCSD(T) (5%) met our marks. The highest step of one atom's removal didn't predict the measured activation energies of eight whole etches of Si and SiO₂, and missed our mark. Three of those, all by halogens or their atoms, had a stage for which no path to a stable product was found, and the other five were off by 0.8 eV on average (about 80%). These checks, and any counts of repeated searches, are from calculations in our DFT code, another code. The quickest 26 of 28 steps that were searched afresh in both codes had the same sort of outcome, though in one a search found only a part of the path. Their r²SCAN+rVV10 barriers and other energies differed by a mean 0.018 eV (under 2%), and by at most 0.05 eV but for two reaction energies (0.13 and 0.28 eV), whose searches probably found different products. The other 2 weren't compared. RPBE has no dispersion term, so can put a state that dispersion binds, as it does a large adsorbed molecule, far too high. The methods' agreement is therefore also counted without it. A value “on a cluster” is a hybrid's on the slab, corrected to the named method on a cluster that is cut from it, and so isn't independent of that hybrid's."], "members": [{"member": "amorphous SiO₂ with 4.1 OH per nm²; site 1; (*O)₂SiF₂; bond to *O (a back bond)", "note": "Its own record lists a doubt. It's to the lowest product found. The path's own is +0.79 eV in r²SCAN+rVV10.", "r²SCAN+rVV10": 0.69, "HSE06-D3(BJ)": 0.59, "rev-vdW-DF2": 0.6, "RPBE": 0.61}, {"member": "α-cristobalite SiO₂(101) with 4.9 single silanols per nm²; site 1; (*O)₂SiF₂; bond to *O (a back bond)", "r²SCAN+rVV10": 0.94, "CCSD(T) on a cluster": 0.98, "HSE06-D3(BJ)": 0.85, "rev-vdW-DF2": 0.89, "RPBE": 1.01, "ωB97M-V on a cluster": 0.91}], "agreement": {"margin": 0.03, "all methods but RPBE and CCSD(T) on a cluster and ωB97M-V on a cluster": {"on_each_member's_sign": {"agree": 2, "disagree": 0}, "on_each_pair's_order": {"agree": 1, "disagree": 0}}, "all methods": {"on_each_member's_sign": {"agree": 2, "disagree": 0}, "on_each_pair's_order": {"agree": 1, "disagree": 0}}, "HSE06-D3(BJ) against r²SCAN+rVV10": {"on_each_member's_sign": {"agree": 2, "disagree": 0}, "on_each_pair's_order": {"agree": 1, "disagree": 0}, "mean_difference": -0.095, "mean_absolute_difference_as_percent_of_the_mean_size": 11.7, "mean_absolute_difference_in_changes_between_members_as_percent_of_their_mean_size": 4.0}, "rev-vdW-DF2 against r²SCAN+rVV10": {"on_each_member's_sign": {"agree": 2, "disagree": 0}, "on_each_pair's_order": {"agree": 1, "disagree": 0}, "mean_difference": -0.07, "mean_absolute_difference_as_percent_of_the_mean_size": 8.6, "mean_absolute_difference_in_changes_between_members_as_percent_of_their_mean_size": 16.0}, "RPBE against r²SCAN+rVV10": {"on_each_member's_sign": {"agree": 2, "disagree": 0}, "on_each_pair's_order": {"agree": 1, "disagree": 0}, "mean_difference": -0.005, "mean_absolute_difference_as_percent_of_the_mean_size": 9.2, "mean_absolute_difference_in_changes_between_members_as_percent_of_their_mean_size": 60.0}}}]}